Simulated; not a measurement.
{"formula": "BaMg2As2", "space_group": "P-3m1", "property": "point defect", "of": {"defect": "Mg vacancy"}, "method": {"name": "r²SCAN+rVV10 supercell at one k-point, searched from several starting structures in PBEsol, corrected for its size, and set against HSE06's band edges", "program": "VASP 6.6.1, with our DFT code for the band edges and the permittivity, and pydefect 0.10.1 for the correction", "known_error": "This sort of defect wasn't checked systematically, but donors' levels deeper than 0.1 eV were 0.4 eV from measured ones on average, and anion vacancies' 0.6 eV, and localised holes were up to 0.8 eV too deep; formation energies were 0.5 eV off for Schottky and Frenkel pairs, nearly all in halides, and a like calculation of neutral oxygen vacancies was 0.8 eV off."}, "notes": ["Charges from +4 to −2 were calculated, in a supercell of 50 atoms whose images lie 10.9 Å apart. There, at one mean-value k-point, away from Γ, VASP relaxed 33 defect structures with PBEsol, and then, with r²SCAN+rVV10, the best at each charge that the defect held. A relaxation stops, often at its first step in the second functional, once it is predicted to gain under 4 meV more in the first or 8 meV in the second, and that gain is counted. One that runs out of steps may have up to 50 meV left. The size correction (after Kumagai and Oba) uses a static permittivity of 13.5 to 15.6 by axis.", "At a charge of 0 or above, the vacancy's holes can bond the anions around it in many ways. So further starting structures brought those anions together, or moved one towards the empty site. The most promising new structures, if any, were also relaxed in r²SCAN+rVV10, and count where it finds them clearly lower. A still lower one isn't ruled out.", "The remaining notes are on the crystal's structure and ground state.", "The gap in r²SCAN+rVV10 is typically 20 to 30% too narrow, by our tests."], "caution": "Some of these results are doubtful; see the notes after them.", "structure": {"cell": {"a": 4.47, "c": 7.724}, "sites": [["Ba", "1a", 0, 0, 0], ["Mg", "2d", "1/3", "2/3", 0.3772], ["As", "2d", "1/3", "2/3", 0.7265]], "relaxed_in": "r²SCAN+rVV10", "starting_structure": "a calculated one from the Materials Project"}, "values": {"host_band_gap_eV": 1.67, "stable_charges": null, "transition_levels": [{"charges": "0/-1", "above_valence_band_eV": null, "below_conduction_band_eV": null}, {"charges": "-1/-2", "above_valence_band_eV": 0.68, "below_conduction_band_eV": 0.99, "kind": "hole localised at the defect"}], "formation_energy_with_fermi_level_at_valence_band_top_eV": {"0": null, "-1": 2.66, "-2": 3.35}, "formation_energy_with_fermi_level_in_mid_gap_eV": 1.68, "growth_for_these_energies": {"favours_the_defect": "most", "chemical_potentials_from_elements_at_0_K_eV": {"Mg": -1.4}, "in_equilibrium_with": ["solid BaAs₂ from the Materials Project"]}, "opposite_growth": {"chemical_potentials_from_elements_at_0_K_eV": {"Mg": 0.0}, "in_equilibrium_with": ["elemental Mg"], "adds_to_formation_energy_eV": 1.4}, "unpaired_electrons": {"-1": 1, "-2": 0}, "capture_of_a_carrier": {"charge_before": -1, "captures": "electron", "zero_phonon_line_eV": 0.99, "relaxation_energy_eV": 0.27, "mean_phonon_energy_meV": 25, "huang_rhys_factor": 10.8, "classical_barrier_to_nonradiative_capture_eV": 0.49, "emission_peak_if_radiative_eV": 0.72, "emission_width_at_300_K_eV": 0.29}}, "ground_state": {"method": "r²SCAN+rVV10", "program": "our DFT code", "energy_above_hull_meV_per_atom": 0, "magnetic_order": "none"}, "notes_on_the_results": {"notes": ["Aligned by the mean electrostatic potential, HSE06's valence-band top lies 0.21 eV below r²SCAN+rVV10's, and its conduction-band bottom 0.11 eV above r²SCAN+rVV10's, whose gap is 1.35 eV with the supercell's settings. Unless it is said below, a deep level stays put while those edges move, so its depth changes by that edge's shift.", "The level (0/−1) isn't given: a further hole may well be held like the one before it, but this method can't show how deeply. At the level (−1/−2) the hole is localised on a single As (one with 3 Ba and 3 Mg neighbours). Its energy is taken from the orbital that it empties, in the distorted cell with that orbital filled, since r²SCAN would spread it out, and moves with the valence-band top from r²SCAN to HSE06.", "At a charge of −2, its 4 nearest As (at first 2.70 Å away) move about 0.15 Å outwards, and its 3 nearest Mg (at first 3.20 Å away) move about 0.2 Å inwards. At a charge of +2, one As atom nearby moves 2.7 Å, into the empty site, and then has 3 As at 2.72 to 2.76 Å and 2 Mg at 3.26 to 3.31 Å. At a charge of −1 the defect has the localised hole. 52% of its orbital is on one As, with 11% on another As, 4.5 Å away. The first As's 3 bonds to Mg, of 2.64 Å, lengthen by 0.05 Å, and its 3 bonds to Ba, of 3.26 Å, lengthen by between 0.04 and 0.12 Å.", "At a charge of −1 the defect can capture an electron from the conduction-band bottom, which frees 0.99 eV. The atoms then move, by 2.4 amu^½ Å in mass-weighted distance, and give 0.27 eV to phonons, so the emission peaks at 0.72 eV. Of that relaxation, 0.08 eV is the correction for the cell's size, mostly for the ions' polarisation beyond it. The motion and its forces are only those within the cell. By the forces that set off that motion, the phonons' mean energy is 25 meV, and so the Huang–Rhys factor is 11. That makes the band 0.19 eV wide at half its height in the cold, and 0.29 eV at 300 K. The two states' parabolas cross 0.49 eV up, which is the classical barrier to capture without light. Any error in HSE06's gap passes into these energies. Stiff modes rule the phonons' mean energy, so the Huang–Rhys factor is a lower bound. In our tests in GaN, this method's emission peaks were 0.15 to 0.9 eV too low.", "These further numbers aren't settled. States at a charge of +3 and 0 aren't counted, since this method can't put a further, loosely held hole on the same footing as the trapped first one. If they are counted, then by r²SCAN+rVV10's own states, at +4, +3, +2, +1, 0, −1 and −2, without the trapped one, the metastable (0/−1) lies 0.10 eV above the valence-band top, (+3/+2) lies 0.16 eV above the valence-band top and (+2/−1) lies 0.26 eV above the valence-band top. A carrier in a wide orbital is counted from its band edge there, and moves with it from r²SCAN to HSE06. The energy of so spread a hole depends on the cell. At its one k-point, the perfect crystal's highest filled level lies 0.31 eV below the valence-band top.", "Whether a charge more positive than 0 is stable isn't known, since that turns on an energy that this method can't give.", "These numbers aren't settled, and are only for information. The charges that came out stable are +2, −1 and −2. With the Fermi level at the valence-band top, the formation energy came out at 2.23 eV at a charge of +2 and 2.63 eV or less at 0. A bound isn't a run's energy, but that of the next charge with a weakly bound carrier added. Counted from the valence-band top, the runs put the level (+2/−1) at 0.15 eV.", "At a charge of +2 it has in effect become As on Mg's site beside a vacancy of As. No barrier to that change was calculated, so a plain vacancy may persist, with other levels. Only the nearest neighbours are listed, so longer bonds may be left out."]}, "run_times": {"this_property": ["Our DFT code, r²SCAN single point, 2 runs (5 atoms): 5 s (75 k-points) and 10 s (375 k-points) on 4 vCPUs (AMD EPYC).", "Our DFT code, r²SCAN single point with band energies, 4 runs (5 atoms): from 6 s (75 k-points, bands at 12 k-points) to 11 s (75 k-points, bands at 68 k-points) on 4 vCPUs (AMD EPYC), summing to 33 s.", "Our DFT code, HSE06 single point with band energies (5 atoms, 144 k-points, bands at 1 k-point): 24 s on 16 vCPUs (AMD EPYC).", "Our DFT code, r²SCAN DFPT Γ-point phonons, permittivity and Born charges with their ground state (5 atoms, 144 k-points, 320-point k-mesh for the density and further k-points of its own for the field's response): 25 s on 16 vCPUs (AMD EPYC).", "pydefect, finite-size charge corrections, 39 runs: 2 to 5 s each on 4 vCPUs, summing to 88 s.", "Its runs, timed or not, include those on the perfect crystal, and any on an element, but not those behind its hull of competing phases."]}}